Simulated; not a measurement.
{"title": "Co dissolved in RhSi", "series": ["Co in silicides, between the sites", "Co in silicides, on a metal's site", "Co in silicides, on a non-metal's site", "Guests in RhSi, between the sites", "Guests in RhSi, on the Rh site", "Guests in RhSi, on the Si site"], "method": "Plane-wave PAW DFT in our DFT code, in a neutral periodic cell of the ideal crystal, of fixed size, at 0 K, with no zero-point energy or spin–orbit coupling. The learned potential PET-OMat-S 1.0 proposed starting structures, and gives none of the values. r²SCAN relaxed them with quicker settings: a 2×2×2 k-mesh, a smearing of 0.2 eV, coarser grids, larger cores for a host's late metals, and plane waves that fade out around 390 eV. r²SCAN's energies are single points at those structures, on a 6×6×5 mesh (interpolated from a coarser one) with that cutoff at 510 eV and a search for lower electronic and magnetic states, and are extrapolated from a smearing of 0.1 eV to none. PBEsol, RPBE and optB86b-vdW gave single points on the coarse mesh, with spin only where r²SCAN has moments and with those structures stretched to each one's own lattice, and take r²SCAN's correction for the mesh.", "definitions": "A solution energy is that of putting one guest atom in the crystal, and is positive where that costs energy. The guest comes from hexagonal close-packed Co, whose atoms' moments, in μB, are 1.8 in r²SCAN, 1.6 in PBEsol, 1.6 in RPBE and 1.6 in optB86b-vdW. A removed host atom goes to a reservoir at either of two limits. Each is where the host meets that pure element (face-centred cubic Rh; diamond-cubic Si) or, if that comes first, where the other element's vacancies cost nothing. Each method has its own limits, which are named as in r²SCAN. These are outer bounds, which ignore antisites, the host's other compounds and any that the guest would form. A relaxation volume is by how much the defect would swell the crystal at a fixed shape (which the bulk modulus also assumes), from the cell's pressure. The strain energy is roughly what that swelling would take off the solution energy, and hasn't been taken off. A route's highest saddle includes the making of any vacancy, and so is its activation energy in equilibrium, along its easiest direction. Routes and sites that aren't listed aren't compared, and may be lower.", "known_errors": "These solution energies haven't been checked against measurements. Interstitials' barriers in compounds haven't been checked against measurements. In compounds, activation energies were on average 51% off the measured ones, and 9 of 10 were too high. That misses our mark for the values. In tests, a final mesh 1.6 times as dense moved 9 solution energies by 0.03 eV on average (0.9% of their size, and 0.06 eV at most). Cells of twice the size moved 15 solution energies by 0.05 eV on average (1.4% of their size, and 0.19 eV at most). VASP in our DFT code's place moved 9 solution energies by 0.01 eV on average (0.3% of their size, and 0.03 eV at most).", "doubts": ["Some of these results are doubtful; see the notes after them."], "host": {"name": "RhSi", "structure": "MnP type", "space_group": "Pnma (62)", "r²SCAN lattice constants, Å": [5.545, 3.092, 6.376], "r²SCAN bulk modulus, GPa": 218, "supercell": "96 sites, at least 11.26 Å from their images", "formation energy, eV per atom": {"r²SCAN": -0.85, "PBEsol": -0.89, "RPBE": -0.79, "optB86b-vdW": -0.78}, "r²SCAN mean Bader charges, e": {"Rh": -0.81, "Si": 0.81}, "r²SCAN chemical potentials, in eV from the pure elements'": {"Rh-rich": {"Rh": 0.0, "Si": -1.69}, "Si-rich": {"Rh": -1.69, "Si": 0.0}}}, "sites": {"on the Rh site": {"solution energy, eV": {"against pure Rh": {"r²SCAN": 1.02, "PBEsol": 0.76, "RPBE": 0.83, "optB86b-vdW": 0.76}, "Rh-rich": {"r²SCAN": 1.02, "PBEsol": 0.76, "RPBE": 0.83, "optB86b-vdW": 0.76}, "Si-rich": {"r²SCAN": -0.67, "PBEsol": -1.01, "RPBE": -0.75, "optB86b-vdW": -0.81}}, "agreement": "r²SCAN, PBEsol, RPBE and optB86b-vdW put its value against pure Rh from 0.76 to 1.02 eV, a spread of 25% of r²SCAN's value.", "in r²SCAN": {"guest's nearest atoms' distances, Å": {"Si": [2.36, 2.36, 2.39, 2.42, 2.48, 2.48], "Rh": [2.79, 2.81, 2.98, 2.98]}, "guest's Bader charge, e": -0.14, "guest's Bader volume, Å³": 12.0, "guest's moment, μB": 0.89, "relaxation volume, Å³": -3.3, "those distances in the perfect crystal, Å": {"Si": [2.41, 2.41, 2.42, 2.47, 2.51, 2.51], "Rh": [2.84, 2.84, 3.01, 3.01, 3.09, 3.09]}, "guest's distance from the site, Å": 0.02, "largest move of a host atom, Å": 0.04, "strain energy of the fixed cell, eV": 0.01, "atoms around the guest (x y z from it, Å)": "Si -1.02 1.51 1.49; Si -1.02 -1.51 1.49; Si -1.74 0.00 -1.64; Si 0.98 0.00 2.21; Si 1.72 1.54 -0.93; Si 1.72 -1.54 -0.93; Rh 2.73 0.00 0.58; Rh -2.74 0.00 0.59; Rh -0.03 1.52 -2.57; Rh -0.03 -1.52 -2.57; Rh 0.00 3.09 -0.01; Rh 0.00 -3.09 -0.01"}}, "on the Si site": {"solution energy, eV": {"against pure Si": {"r²SCAN": 2.75, "PBEsol": 3.23, "RPBE": 2.79, "optB86b-vdW": 2.97}, "Rh-rich": {"r²SCAN": 1.06, "PBEsol": 1.46, "RPBE": 1.21, "optB86b-vdW": 1.4}, "Si-rich": {"r²SCAN": 2.75, "PBEsol": 3.23, "RPBE": 2.79, "optB86b-vdW": 2.97}}, "agreement": "r²SCAN, PBEsol, RPBE and optB86b-vdW put its value against pure Si from 2.75 to 3.23 eV, a spread of 17% of r²SCAN's value.", "in r²SCAN": {"guest's nearest atoms' distances, Å": {"Rh": [2.49, 2.49, 2.55, 2.56, 2.64, 2.64], "Si": [2.49, 2.49, 3.04, 3.04]}, "guest's Bader charge, e": 0.37, "guest's Bader volume, Å³": 11.3, "guest's moment, μB": 2.16, "relaxation volume, Å³": 0.7, "those distances in the perfect crystal, Å": {"Rh": [2.41, 2.41, 2.42, 2.47, 2.51, 2.51], "Si": [2.66, 2.66, 3.09, 3.09]}, "guest's distance from the site, Å": 0.11, "largest move of a host atom, Å": 0.13, "strain energy of the fixed cell, eV": 0.0, "atoms around the guest (x y z from it, Å)": "Rh -0.96 1.63 1.61; Rh -0.96 -1.63 1.61; Si -1.90 -1.45 -0.69; Si -1.90 1.46 -0.69; Rh 1.90 0.00 -1.70; Rh -0.92 0.00 -2.39; Rh 1.85 -1.63 0.96; Rh 1.85 1.63 0.96; Si 0.11 -3.04 -0.01; Si 0.11 3.04 -0.01"}}, "added, as an interstitial": {"solution energy, eV": {"r²SCAN": 1.75, "PBEsol": 1.63, "RPBE": 1.57, "optB86b-vdW": 1.5}, "agreement": "r²SCAN, PBEsol, RPBE and optB86b-vdW put it from 1.50 to 1.75 eV, a spread of 14% of r²SCAN's value.", "in r²SCAN": {"form": "The guest lies off the sites, 1.83 Å from the nearest.", "guest's nearest atoms' distances, Å": {"Si": [2.11, 2.11, 2.2, 2.27], "Rh": [2.5, 2.5, 2.54, 2.54, 2.55, 2.71]}, "guest's Bader charge, e": -0.84, "guest's Bader volume, Å³": 11.1, "guest's moment, μB": 1.0, "relaxation volume, Å³": 12.2, "atoms around the guest (x y z from it, Å)": "Si 0.07 1.81 -1.07; Si 0.07 -1.81 -1.07; Si 2.20 0.00 -0.14; Si -0.65 0.00 2.17; Rh 1.09 1.80 1.35; Rh 1.09 -1.80 1.35; Rh -1.70 1.75 0.70; Rh -1.70 -1.75 0.70; Rh -1.69 0.00 -1.90; Rh 1.08 0.00 -2.49; Si -3.38 0.00 -0.19", "strain energy of the fixed cell, eV": 0.08}}}, "compared": {"Rh-rich": {"lowest of these sites": {"r²SCAN": "Rh site", "PBEsol": "Rh site", "RPBE": "Rh site", "optB86b-vdW": "Rh site"}, "each route's highest saddle over the guest on its lowest site, eV": {"as an interstitial": {"r²SCAN": 2.28, "PBEsol": 2.74, "RPBE": 2.37, "optB86b-vdW": 2.58}, "by Rh vacancies": {"r²SCAN": 5.54, "PBEsol": 5.81, "RPBE": 5.34, "optB86b-vdW": 5.52}, "by Si vacancies": {"r²SCAN": 1.87, "PBEsol": 2.6, "RPBE": 1.97, "optB86b-vdW": 2.52}}, "lowest of these routes": {"r²SCAN": "by Si vacancies", "PBEsol": "by Si vacancies", "RPBE": "by Si vacancies", "optB86b-vdW": "by Si vacancies"}}, "Si-rich": {"lowest of these sites": {"r²SCAN": "Rh site", "PBEsol": "Rh site", "RPBE": "Rh site", "optB86b-vdW": "Rh site"}, "each route's highest saddle over the guest on its lowest site, eV": {"as an interstitial": {"r²SCAN": 3.97, "PBEsol": 4.51, "RPBE": 3.95, "optB86b-vdW": 4.15}, "by Rh vacancies": {"r²SCAN": 3.85, "PBEsol": 4.04, "RPBE": 3.76, "optB86b-vdW": 3.95}, "by Si vacancies": {"r²SCAN": 6.94, "PBEsol": 7.92, "RPBE": 6.71, "optB86b-vdW": 7.22}}, "lowest of these routes": {"r²SCAN": "by Rh vacancies", "PBEsol": "by Rh vacancies", "RPBE": "by Rh vacancies", "optB86b-vdW": "by Rh vacancies"}}}, "notes_on_the_results": {"doubts": ["The route by Rh vacancies has doubts, which its own record lists."]}, "run_times": ["r²SCAN relaxation of the perfect supercell, in our DFT code (96 atoms): 36 s on 16 vCPUs (AMD EPYC).", "r²SCAN single points at the full cutoff, on the fine mesh with a search for lower electronic states, and on the coarse mesh, in our DFT code, 7 runs (96 to 97 atoms): 32 to 72 s each on one H100.", "single points in PBEsol, RPBE, optB86b-vdW, in our DFT code, 4 runs (96 to 97 atoms): 10 to 81 s each on one H100.", "relaxations of a reference crystal or molecule in each functional, in our DFT code, 8 runs (1 to 8 atoms): 6 to 96 s each on 8 vCPUs (AMD EPYC, AMD EPYC 9755).", "a search for single sites' forms with the learned potential PET-OMat-S 1.0, which only proposes structures, 2 runs (96 atoms): 70 to 107 s each on 4 vCPUs (AMD EPYC, Intel Xeon).", "r²SCAN relaxations of one site, in our DFT code, 2 runs (96 atoms): 161 to 177 s each on 8 vCPUs (AMD EPYC 9755).", "a search for forms and paths with the learned potential PET-OMat-S 1.0, which only proposes structures (97 atoms): 444 s on 8 vCPUs (Intel Xeon).", "a stretch of the search for the lowest path, which is many r²SCAN relaxations and elastic bands, in our DFT code (97 atoms): 344 s on one H100."]}